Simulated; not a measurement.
{"property": "formation energy and charge levels of a defect in a 2D semiconductor or insulator", "host": "monolayer WSe₂ (2H) under 4% biaxial tension", "formula": "WSe2", "defect": "an adatom of Na", "symbol": "Na_ad", "series": ["Adatoms on monolayer WSe₂ under 4% biaxial tension, with what is put in changing", "Na_ad in monolayer WSe₂, with the biaxial strain changing"], "method": "Plane-wave PAW DFT in our DFT code, on a free-standing monolayer that repeats only in its plane, with no symmetry and no vibrations. r²SCAN+rVV10 made 76 rough relaxations in a cell of 48 sites at one k-point, from different sites, remade bonds, random moves and net spins, and from the lowest neutral shapes among 120 relaxations in a learned potential. The search had no starts from the learned potential PET-MAD. In 3,051 other cases its starts gave a neutral form over 0.1 eV (4% of a typical gap) below the other first starts' in 1.0%, and such a form of another defect in 2.4%. That test covered only neutral states. r²SCAN+rVV10 relaxed the lowest few at each charge in the main cell of 108 sites at Γ, and HSE06, which has no dispersion here, relaxed the lowest few of those, and each charge's shape at the next. r²SCAN+rVV10 also tried HSE06's lowest. rev-vdW-DF2 relaxed only r²SCAN+rVV10's lowest, or failing that HSE06's. Each of these three functionals has its own lattice, which is strained and held. Forces were brought under 0.025 eV/Å. The charges from −2 to +2 were tried. The screened hybrid is a single point on HSE06's structure. It is r²SCAN with a share of exact exchange that follows the sheet's calculated screening, from 6% at short range to 100% at long range. Spin–orbit coupling is only in the values that name it, which are single points with any moment along the normal. Each listed charge's lowest state in the main cell was tested by our DFT code's search for lower electronic states. A charged cell is corrected to a lone defect by our own form of the dielectric-slab correction (after Komsa and others, Phys. Rev. X 4, 031044), with r²SCAN+rVV10's static polarisabilities and the far atoms' potentials.", "lab_check_and_known_error": "This kind missed its lab check for levels, sites and ionisation energies, and passed it for the type of doping. The levels were measured by tunnelling in Mo and W dichalcogenides on substrates, while these sheets are free, and are themselves uncertain by 0.1 to 0.35 eV. With spin–orbit shifts added, HSE06's one-electron levels missed 21 measured depths by 0.30 eV on average (14% of the gap, against a mark of 10%), mostly by being shallower, and ordered 87% of clearly different pairs rightly. Its charge transition levels missed 12 by 0.29 eV (15%), the screened hybrid's by 0.27 (14%), and both ordered only 55% rightly. HSE06 had the measured type of doping in 24 of 26 cases, and the site, shape or spin in 10 of 14, some of them measured on thicker crystals, and two hosts' ionisation energies missed by 3% on average. Before doubtful measurements were set aside those were 25 of 29, 10 of 15 and, for three hosts, 6%. No formation energy was checked against a measurement. In r²SCAN+rVV10, and mostly in Mo and W dichalcogenides, a cell about twice as large moved formation energies and levels by 0.02 eV on average (under 1% of the mean energy or gap), though a shallow carrier's can move by 0.2. In that functional VASP repeated 49 formation energies to 0.02 eV on average (0.7% of their mean size), and 99 levels to under 0.01 eV (0.3% of the gap). In 59 cases from across this kind, a search with three times the starts found an HSE06 state that was over 0.1 eV lower (4% of a typical gap) at 10 of 195 charges, by up to 0.85 eV, though at none in a Mo or W dichalcogenide.", "definitions": "A defect counts as named while its guests stay near their sites and no other atom leaves its own by most of a bond. Other defects of the same atoms, such as swaps, weren't searched in full. Charge transition levels are thermodynamic, between the lowest shapes and spins found at each charge, and include the weakly screened energy of charging a sheet in vacuum. Of the band gaps, only the screened hybrid's and G₀W₀'s have that energy too, so a level just beyond another method's edge (a negative depth) can be inside a free sheet's gap. The screened hybrid's depths can be a few tenths of an eV too large, as its gap is mostly wider than G₀W₀'s and lacks spin–orbit coupling. A substrate or a dielectric would narrow the gap, and make donors and acceptors shallower. A carrier spreads over the cell if its mean weight on the outer half of the atoms is over 60% of that on all. A charge that is only such a carrier isn't counted, and a method that doesn't hold a charge has no value for its levels. A defect that is positive at mid-gap acts as a donor, and one that is negative as an acceptor, while a neutral one may still be a deep trap. There two charges are given where a level lies within 0.1 eV, and a neutral defect's spread carrier counts as given up. The screening length is 2π times the in-plane polarisability. One-electron levels are Kohn–Sham eigenvalues above that method's valence band, aligned by the far atoms with no charge correction. They're among the ten bands on either side of the last filled one, less those that spread over the cell. Without spin or spin–orbit coupling each holds two electrons. HSE06's solid reservoirs have r²SCAN+rVV10's cells, which are scaled to its own minimum unless they hold layers, chains or molecules. In a limit that is rich in one of the host's elements, the monolayer sets the other's, and no further compound is considered. A method in which the monolayer is unstable against its elements has no such limits. Heights count from the bent sheet, and nearest atoms are in Å from the defect's middle, with z along the normal. Moments are Hirshfeld's. A small v is a vacancy.", "notes": ["At the charge +2, r²SCAN+rVV10 didn't hold a further hole at the defect.", "At the charge -1, r²SCAN+rVV10 didn't hold a further electron at the defect.", "At the charge -2, r²SCAN+rVV10 didn't hold a further electron at the defect."], "host_values": {"lattice_constants_Å": {"HSE06": [3.419], "r²SCAN+rVV10": [3.431], "rev-vdW-DF2": [3.437]}, "bonds_in_HSE06_Å": {"W–Se": [2.55]}, "band_gap_eV": {"HSE06": 1.49, "screened hybrid": 1.95, "r²SCAN+rVV10": 1.12, "rev-vdW-DF2": 1.09, "r²SCAN+rVV10 with spin–orbit coupling": 0.96}, "valence_band_from_the_vacuum_eV": {"HSE06": -5.59, "screened hybrid": -5.85, "r²SCAN+rVV10": -5.4, "rev-vdW-DF2": -5.42, "r²SCAN+rVV10 with spin–orbit coupling": -5.26}, "static_screening_length_in_r²SCAN+rVV10_Å": 47.7, "formation_energy_eV_per_formula_unit": {"HSE06": -1.8, "r²SCAN+rVV10": -1.48, "rev-vdW-DF2": -1.35}}, "formation_energy_when_neutral_eV": {"caution": "Some of these results are doubtful; see the notes after them.", "from bcc Na": {"HSE06": -0.18, "r²SCAN+rVV10": -0.42, "rev-vdW-DF2": -0.23}, "notes_on_the_results": {"caution": ["A carrier spreads over the cell, so this value depends on the cell's size. In r²SCAN+rVV10 it moves by +0.29 eV from Γ to the zone's boundary."]}}, "energy_released_as_the_free_neutral_atom_joins_the_sheet_eV": {"HSE06": 1.23, "r²SCAN+rVV10": 1.55, "rev-vdW-DF2": 1.24}, "charge_with_the_Fermi_level_at_mid_gap": {"HSE06": "+1", "screened hybrid": "+1", "r²SCAN+rVV10": "+1", "rev-vdW-DF2": "+1"}, "charges_stable_within_the_gap": {"HSE06": [1, 0], "screened hybrid": [1, 0]}, "charge_transition_levels": [{"transition": "(+1/0)", "caution": "Some of these results are doubtful; see the notes after them.", "from_the_vacuum_eV": {"HSE06": -4.52, "screened hybrid": -4.55, "r²SCAN+rVV10": -4.64, "rev-vdW-DF2": -4.66, "r²SCAN+rVV10 with spin–orbit coupling": -4.64}, "above_the_valence_band_eV": {"HSE06": 1.07, "screened hybrid": 1.3, "r²SCAN+rVV10": 0.76, "rev-vdW-DF2": 0.76, "r²SCAN+rVV10 with spin–orbit coupling": 0.62}, "below_the_conduction_band_eV": {"HSE06": 0.41, "screened hybrid": 0.66, "r²SCAN+rVV10": 0.35, "rev-vdW-DF2": 0.33, "r²SCAN+rVV10 with spin–orbit coupling": 0.34}, "notes_on_the_results": {"caution": ["A carrier spreads over the cell, so this is a shallow, band-like level whose depth is mostly set by the cell's size, above all in the screened hybrid. In r²SCAN+rVV10 it moves by +0.29 eV from Γ to the zone's boundary."]}}], "agreement_of_the_methods": "HSE06, r²SCAN+rVV10 and rev-vdW-DF2 agree on the sign of the formation energy from the elements, and span 0.24 eV, or 57% of the largest. HSE06, screened hybrid, r²SCAN+rVV10 and rev-vdW-DF2 agree on its charge at mid-gap. From the vacuum, the 4 functionals' (+1/0) levels span 0.14 eV, or 9% of HSE06's gap.", "states": [{"charge": 1, "method": "HSE06", "net_spin_μB": 0, "structure": "One Na lies 2.15 Å beyond the sheet's outer plane of atoms, in line with a site of W along the normal, with 3 Se at 2.94 Å and 1 W at 3.77 Å.", "Bader_charges_e": ["Na +0.91"], "one_electron_levels_in_the_gap_eV": {"HSE06": [], "r²SCAN+rVV10 with spin–orbit coupling": []}, "charge_correction_eV": 0.91, "nearest_atoms": ["Na 0.00 0.00 3.79", "Se 0.00 2.00 1.62", "Se 1.73 -1.00 1.62", "Se -1.73 -1.00 1.62", "W 0.00 0.00 0.02"], "next_states_found": [{"higher_by_eV": {"HSE06": 0.04}, "net_spin_μB": 0, "structure": "One Na lies 2.19 Å beyond the sheet's outer plane of atoms, in a hollow, with 3 Se at 2.97 Å."}]}, {"charge": 0, "method": "HSE06", "net_spin_μB": 1, "structure": "One Na lies 2.05 Å beyond the sheet's outer plane of atoms, in line with a site of W along the normal, with 3 Se at 2.88 Å and 1 W at 3.66 Å.", "largest_moments_μB": ["W 0.14", "W 0.09", "W 0.09", "W 0.09", "W 0.08", "W 0.08", "W 0.08"], "Bader_charges_e": ["Na +0.89"], "electrons_spread_over_the_cell": 1, "one_electron_levels_in_the_gap_eV": {"HSE06": [], "r²SCAN+rVV10 with spin–orbit coupling": []}, "nearest_atoms": ["Na 0.00 0.00 3.67", "Se 0.00 2.00 1.60", "Se 1.74 -1.00 1.60", "Se -1.74 -1.00 1.60", "W 0.00 0.00 0.01"], "next_states_found": [{"higher_by_eV": {"HSE06": 0.04}, "net_spin_μB": 1, "structure": "One Na lies 2.08 Å beyond the sheet's outer plane of atoms, in a hollow, with 3 Se at 2.89 Å."}]}], "lowest_neutral_shapes_of_the_search": [{"method": "r²SCAN+rVV10, roughly, in the small cell", "above_the_lowest_eV": 0.0, "net_spin_μB": 1, "structure": "One Na lies 2.00 Å beyond the sheet's outer plane of atoms, in line with a site of W along the normal, with 3 Se at 2.86 Å and 1 W at 3.62 Å."}, {"method": "r²SCAN+rVV10, roughly, in the small cell", "above_the_lowest_eV": 0.05, "net_spin_μB": 1, "structure": "One Na lies 2.02 Å beyond the sheet's outer plane of atoms, in a hollow, with 3 Se at 2.86 Å."}], "run_times": ["r²SCAN+rVV10 single point in our DFT code (48 atoms): 34 s on 4 vCPUs (Intel Xeon).", "r²SCAN+rVV10 rough relaxations of the search, up to eight in turn, in our DFT code, 14 runs (49 atoms): 36 to 12,182 s each on 4 vCPUs (AMD EPYC 9755).", "relaxations with a learned potential, and not DFT (49 atoms): 5 s on one shared H100.", "r²SCAN+rVV10 single point in our DFT code, 4 runs (108 to 109 atoms): 76 to 264 s each on 16 vCPUs (AMD EPYC 9755, Intel Xeon, Intel Xeon 6975P-C).", "r²SCAN+rVV10 relaxation in our DFT code, 8 runs (109 atoms): 125 to 1,644 s each on 16 vCPUs (AMD EPYC 9755).", "HSE06 single point in our DFT code (108 atoms): 291 s on 16 vCPUs (AMD EPYC 9755).", "HSE06 relaxation in our DFT code, 4 runs (109 atoms): 12 to 33 s each on one H100.", "HSE06 search for a lower electronic state in our DFT code, 4 runs (109 atoms): 50 to 123 s each on one H100.", "r²SCAN+rVV10 search for a lower electronic state in our DFT code, 4 runs (109 atoms): 580 to 2,071 s each on 16 vCPUs (AMD EPYC 9755, Intel Xeon 6975P-C, Intel Xeon Platinum 8375C).", "screened hybrid single point in our DFT code (108 atoms): 25 s on one H100.", "screened hybrid single point with a search for a lower electronic state in our DFT code, 2 runs (109 atoms): 54 to 246 s each on one H100.", "rev-vdW-DF2 single point in our DFT code (108 atoms): 64 s on 16 vCPUs (Intel Xeon).", "rev-vdW-DF2 relaxation with a search for a lower electronic state in our DFT code, 2 runs (109 atoms): 121 to 473 s each on 16 vCPUs (AMD EPYC 9755).", "r²SCAN+rVV10 spin–orbit single point in our DFT code (108 atoms): 15 s on one H100.", "r²SCAN+rVV10 spin–orbit single point with a search for a lower electronic state in our DFT code, 2 runs (109 atoms): 20 to 133 s each on one H100."]}